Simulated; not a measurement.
{"film": "WSi2", "face": "tetragonal WSi₂(112)", "precursor": "WOF4", "co_reactants": ["SiH3CH3"], "about": "A calculated cycle of thermal atomic layer deposition (ALD), in growth on one face of the film itself, so it says nothing of nucleation on another material. Its values are calculated, and use a measurement only where they say so. The precursor and the process may never have been tried, and volatility wasn't calculated. * marks an adsorbed species, (g) a gas and (s) a solid. Formulas show which atoms are joined, and no multiple bonds.", "caveat": "In rev-vdW-DF2's tests of this slab with Cl, CO and an adatom, a finer k-mesh than the energies' moved an energy of adsorption by up to 0.005 eV (0.3%), a wider cell (where the site was the same) by 0.04 eV (2.4%), and more held layers by 0.09 eV (5.5%), where the percentages are of those energies' mean size. Its outer atoms shift off their symmetric places, in patterns that lie within 0.02 eV a cell of one another. The film is taken to be this form of the crystal, though it may grow in another, or be amorphous.", "series": ["Thermal ALD on tetragonal WSi₂(112) with SiH3CH3, in which the metal's precursor changes", "Thermal ALD on tetragonal WSi₂(112) from WOF4, in which the co-reactant changes", "Thermal ALD from WOF4 and SiH3CH3, in which the film or its face changes"], "conditions": "WOF4 at 10 Pa for 2 s, then SiH3CH3 at 100 Pa for 10 s, each followed by 5 s in vacuum.", "method": {"slab": "The slab was cut from the crystal at rev-vdW-DF2's lattice (a = 3.226, c = 7.858 Å), and is 8.4 Å thick, with its lowest 57% of atoms held and Si outermost. In rev-vdW-DF2 it had the lowest surface energy of 19 endings of 9 low-index faces that aren't polar, each in its smallest cell, at chemical potentials midway between those of the film's equilibria with its two neighbouring solids.", "dft": "Plane-wave PAW DFT in our DFT code. Each adsorbed fragment and each step was calculated alone on a slab about 11 to 14 Å wide. Learned potentials proposed poses and paths, and rev-vdW-DF2 gave the structures and the adsorbates' harmonic vibrations. r²SCAN+rVV10, optB88-vdW and RPBE are single points on those. optB88-vdW is close kin to rev-vdW-DF2, so their agreement shows little. RPBE has no dispersion, and can leave a molecule unbound on those structures, which acts as a false barrier to its landing, so its kinetics means little for bulky precursors.", "network": "The steps were listed by rule: the loss of each ligand, the scissions of small fragments, chosen transfers of H and of ligands, and the ways to volatile products. A step outside that list may be faster. A metal complex or silane that any of our cycles doses is taken only in the pose in which it lands, even where a step makes it on the face. Some have a form that is lower by 0.2 to about 2 eV, so such a step can be far too slow. No step here joins C* to C2*, which can matter. ", "rates": "Harmonic transition-state theory, on the adsorbates' own modes less a saddle's lowest, with those under 50 cm⁻¹ raised to that, and ideal gases with their full entropy. There's no tunnelling, and equivalent paths count once. Diffusion and a molecule's landing in its adsorbed state are assumed to have no barrier. An atom joins or leaves a solid, with no barrier, as a bare adatom. On a flat face a lone one usually lies well above the solid, so the last ligand may leave more easily at a real step or island. A metal atom can also do so with one of the face's O, as at a kink, and in a further run with one halogen. Either can give etching, which may or may not be real. Where DFT's layers of a compound film's own elements, or of Al or Zn, gather into islands, atoms also pass straight between those and the solids, which can speed etching as well as growth, though a step's values are a lone adatom's. Other atoms first have to leave theirs.", "simulation": "Our own mean-field rate equations, with 15 sites a nm² and nothing fitted to measurements, ran from the clean face for up to 100 cycles. Residues can go on building up for thousands, so even a growth that isn't marked as still changing may later fall, or stop. By-products never return, one with a metal, Si or B but no C or H leaves no faster than its vapour pressure in that functional allows (where it isn't also a reactant, and the calculated solids and 100 Pa of O2 can make it up; RPBE's is often many powers of ten above the others', and can give false etching), and the face keeps its structure. In a cycle, residues stay on top and block the face, and a solid that their chemical potentials favour is only noted. The precursor was also run by itself, on the steps that all its cycles on this face share, and once more with its metal's carbides, nitrides, oxides and phosphides free to grow and one atomic layer of the film within reach. Any carbon of its own can also become graphite, with no barrier, in a third such run, and in no other. In those three its own O, and its N except on a nitride, are crowded as its other fragments are. No other solid has a surface of its own, so the model can miss the growth of an oxide that ends a real window. The cycles ended sooner only where they repeated exactly, or were very slow to integrate. Any others are marked as still changing if their deposit varied by over 5% plus 0.005 atoms a nm² in the last 30, unless they swing. A swing's mean can depend on the time steps. The metal and each calculated compound of the film's two elements can grow, with no barrier to nucleation or to mixing, though a bare metal atom reaches a compound only through its pure solid, and one atomic layer of the earlier film can react in each cycle, or in the whole of a reactant's run by itself. Many windows rest on that depth. Si or B that nothing takes up stays adsorbed, so its dose limits itself by assumption. Bare foreign adatoms that are under 1e-20 a site name no solid, unless the face also holds islands of them, or bare carbon chains.", "crowding": "A fragment's binding weakens as in DFT's layers of it, or of one with the same two or more atoms other than H, and steeply beyond the densest, which a small cell can make too sharp for a large ligand. Any other, and NH3, is raised by the layer's spreading pressure times its van der Waals footprint, and if it's volatile by at most its binding. Any attraction in DFT's layers is left out, unless single atoms gather into islands. A gas with a calculated vapour pressure counts as volatile above 1e-4 Pa, a sharp switch that can itself start or stop the growth. Only this cycle's own layers lend their curves, so another cycle on this face may crowd the same fragment differently. A molecule that may lie on top of the layer takes almost no room, so one that evaporates slowly can pile up past a layer. A metal complex's saddle is raised as its reactants are, and any other by the mean of its two sides. There are no hydrogen bonds between unlike species, so NH3 and H2O are hindered too much. In 5678 of our rev-vdW-DF2 calculations of a fragment or a saddle in a layer of another, made after this rule was chosen, the mean rise was 0.52 eV, and 0.80 eV by this rule, whose mean error was 0.50 eV (77% of the rises' mean size). 40% of those layers were of O, CO, Cl or F, and 75% on pure metals. A full layer can jam, since a step's products need their whole size in it, which can give a false lack of growth. Growth can be very sensitive to those sizes: making one residue 7% smaller cut one cycle's a hundredfold, and giving fragments that differ only in H their own sizes, in place of one, moved some onsets by over 200 K, in several functionals alike. The model also assumes that H crowds only H, that bare metal atoms crowd only each other, that a co-reactant's own O, N, halogen, Si, B, Al or Zn species crowd only each other (but for O beside a halide or oxide precursor), and that all the rest crowd each other. In DFT's layers those groups do crowd each other. The assumption stands in for a real layer's defects and for reactions on top of it, so the groups' amounts can add up to more than a real face holds. One further run has a single group."}, "checks_against_measurements": ["This model missed our pass mark against published processes (70% of each outcome right, and temperatures within 50 K, better than guessing their median and 75% in order). So did an earlier version, whose cases guided its changes. It ran at its own doses, on flat faces, and is fitted to no case, but wasn't built blind to any. Growth counted, self-limited or not, at any temperature that the paper tried, unless one foreign solid stayed favoured. The figures are rev-vdW-DF2's. Its new cases are too few for a pass. Of 6 processes that grew the metal, it grew it in 3, but all of those are just old cases with one more dose. In 6 that grew an oxide or a nitride, it grew no metal, but nothing else either. For 7 precursors, its temperatures of decomposition were a mean 219 K from the published ones (42% of the absolute temperature; +162 K with its sign), or 120 K (23%; +40 K) if their carbon can become graphite, against 85 K for guessing their median. Many of the published ones are only upper bounds, and one is disputed. On the old cases, which are no test of the changes, it grew the metal in 19 of the 24 that did (RPBE in 4, and rev-vdW-DF2 in 2 if every adsorbate crowds every other), and wrongly in 3 of the 11 that didn't. It was off by 78 K (16%; +58 K) in 18 lowest reported temperatures of growth, against 47 K for guessing, and by 267 K (50%; +255 K) in 8 of decomposition, or 126 K (24%; +37 K) with graphite, against 86 K. Temperatures outside 50 to 650 °C count as those ends, and without graphite 9 of the 15 precursors didn't decompose below 650 °C. Most of the processes that grew the metal burn the ligands of Ru, Rh or Ir, and none confirms the model's growth from a chloride, or of a silicide or an aluminide.", "Against the tabulated enthalpies of 26 whole reactions of 12 precursors (halides, carbonyls and RuO₄), for each molecule of precursor, the mean absolute error was 1.57 eV (47% of the mean size) in rev-vdW-DF2, 1.59 (47%) in r²SCAN+rVV10, 1.94 (57%) in optB88-vdW and 1.76 (52%) in RPBE. Every one was too far uphill in every method, so the methods' spread doesn't show this error. VASP repeated three of them in all but RPBE, and was a further 0.05 to 0.36 eV uphill (2% to 13% of the error). In rev-vdW-DF2, 93 differences between them of over 0.3 eV (5.1 on average) were 15% off, and 95% had the right sign. So rev-vdW-DF2 missed our pass mark (0.5 eV and 15%). For 3 that burn two precursors' ligands, the mean absolute error was 5.53 eV (8.9% of the mean size) in rev-vdW-DF2, 4.46 (7.1%) in r²SCAN+rVV10, 5.67 (9.1%) in optB88-vdW and 4.88 (7.8%) in RPBE. So rev-vdW-DF2 missed our pass mark (the same).", "Against 15 barriers of small molecules on Ru, Rh, Ir and NiAl, derived from measurements (three are those of functionals that match molecular beams, one of them RPBE), the mean absolute error was 0.41 eV (46% of the mean size) in rev-vdW-DF2, 0.50 (55%) in r²SCAN+rVV10, 0.35 (39%) in optB88-vdW and 0.16 (18%) in RPBE. On average rev-vdW-DF2 put the 7 from the gas 0.56 eV (77%) too low, the 5 splittings on the surface 0.29 eV (31%) too low and the 3 recombinations 0.28 eV (22%) too high. In rev-vdW-DF2, 29 differences between them of over 0.2 eV (0.87 on average) were 58% off, and 86% had the right sign. So rev-vdW-DF2 missed our pass mark (0.2 eV and 25%, with differences under 50% off and 85% right in sign). RPBE met it. Trends between faces are barely tested. No measured case had a halogen, a precursor or a large ligand, or was on Mo or a silicide.", "Against 9 binding energies of H, O and small molecules on Ru, Rh and Ir, derived from measurements, the mean absolute error was 0.33 eV (29% of the mean size) in rev-vdW-DF2, 0.49 (43%) in r²SCAN+rVV10, 0.33 (29%) in optB88-vdW and 0.29 (25%) in RPBE. In rev-vdW-DF2, all of them were too strong. RPBE's error is mostly that of NH₃ and two alkanes, which it binds too weakly or not at all. In rev-vdW-DF2, 7 differences between them of over 0.2 eV (0.61 on average) were 25% off, and 100% had the right sign. So rev-vdW-DF2 missed our pass mark (0.2 eV and 25%, with differences under 50% off and 85% right in sign). Trends between faces are barely tested. No measured case had a halogen, a precursor or a large ligand, or was on Mo or a compound."], "this_network": {"fragments": 79, "steps": {"with a saddle": 118, "with no saddle on their lowest proposed path": 7, "with an estimated top": 4, "dropped, since a fragment of theirs falls apart by itself": 2}, "layers": 16}, "how_steps_are_given": "Each functional's list is the reaction energy and the barrier (electronic, in eV), and log10 of the rate constant per second at 200, 300 and 400 °C. All are for the bare face, and count from reactants that lie apart, so crowding changes them. A rate is the constant times each reactant's coverage, and a landing's is for one site at its dose's pressure. The bonds and the prefactor are rev-vdW-DF2's, and the prefactor goes with the electronic barrier at 300 °C. The lists of fastest steps rank only scissions, chosen transfers and desorption, and not additions or most other reverse steps, which may be faster.", "cycle": {"simulation": "rev-vdW-DF2's at 575 °C", "outcome": "self-limited growth, with solid SiO2 favoured", "its mean cycle's balance for each W atom, to two figures, without traces but with side reactions, which an endless supply of gas can make huge": "1.7 WOF4(g) + 5.3 SiH3CH3(g) → WSi2(s) + 0.69 WOF3(g) + 2.3 SiF2(g) + 0.99 SiO(g) + 8.1 H2(g) + 5.2 CH3(g)", "route": "One closed route along that cycle's net flows, for one unit of WSi2. Others run beside it, so its net reaction needn't be the balance.", "net": {"reaction": "WOF4(g) + 5 SiH3CH3(g) → WSi2(s) + 2 SiF2(g) + SiO(g) + 15/2 H2(g) + 5 CH3(g)", "electronic energy, and free energy at 200, 300 and 400 °C with each gas at 1 bar, in eV": {"rev-vdW-DF2": [10.92, 4.13, 2.9, 1.67], "r²SCAN+rVV10": [11.21, 4.41, 3.19, 1.96], "optB88-vdW": [11.27, 4.47, 3.25, 2.02], "RPBE": [10.98, 4.18, 2.96, 1.73]}, "agreement": "The functionals agree on the sign at 300 °C, where they differ by up to 0.35 eV, or 11% of its mean size.", "by_other_methods": {"about": "Enthalpy at 298 K, partly from measurement. The gases and the solid's free atoms are in each method, in Gaussians, with rev-vdW-DF2's vibrations. The atoms condense by their elements' measured enthalpies of sublimation (CRC Handbook, 2000), and a compound forms from its elements in rev-vdW-DF2. It has no spin–orbit coupling, whose lowering of a heavy atom would put deposition further downhill. No rate or simulation uses it. Against the tabulated enthalpies of 12 reductions of gaseous halides and oxides by H₂, the mean absolute error was 0.46 eV (20% of the mean size) in ωB97M-V, 0.55 (23%) in ωB97M(2) and 0.35 (15%) in CCSD(T). So ωB97M-V missed our pass mark (0.5 eV and 15%). On the 26 reactions by which the slabs' methods were checked, the mean absolute error was 0.72 eV (21% of the mean size) in ωB97M-V, 0.85 (25%) in ωB97M(2) and 0.32 (9.4%) in CCSD(T). On the 3 that burn ligands, the mean absolute error was 1.68 eV (2.7% of the mean size) in ωB97M-V, 1.68 (2.7%) in ωB97M(2) and 0.32 (2.1%) in CCSD(T) (on the 1 that gave a value). No scored case had Rh or Ir.", "enthalpy_at_25_°C_eV": {"CCSD(T)": 9.44, "ωB97M-V": 9.54, "ωB97M(2)": 10.28}}}, "doses": [{"dose": "WOF4", "sum": "WOF4(g) + 4 Si* → WSi2(s) + 2 SiF2(g) + O*", "steps": [{"step": "WOF4(g) → WOF4*", "rev-vdW-DF2": [-0.56, 0.0, 3.7, 3.6, 3.6], "r²SCAN+rVV10": [-0.63, 0.0, 3.7, 3.6, 3.6], "optB88-vdW": [-0.69, 0.0, 3.7, 3.6, 3.6], "RPBE": [-0.02, 0.0, 0.0, 0.2, 0.4]}, {"step": "WOF4* → WOF3* + F*", "rev-vdW-DF2": [-2.41, 0.03, 12.1, 12.1, 12.1], "r²SCAN+rVV10": [-2.79, 0.0, 13.0, 13.1, 13.1], "optB88-vdW": [-2.33, 0.07, 11.7, 11.7, 11.8], "RPBE": [-1.87, 0.45, 7.6, 8.4, 9.0], "bonds_at_the_saddle": "W–F 2.22 Å", "log10_prefactor": 12.3}, {"step": "WOF3* → WOF2* + F*", "note": "Its lowest proposed path had no saddle. Any further barrier is the height of a pose on that path over the lowest one.", "rev-vdW-DF2": [-0.48, 0.0, 13.0, 13.1, 13.1], "r²SCAN+rVV10": [-0.62, 0.0, 13.0, 13.1, 13.1], "optB88-vdW": [-0.42, 0.0, 13.0, 13.1, 13.1], "RPBE": [-0.44, 0.0, 13.0, 13.1, 13.1], "log10_prefactor": 13.1}, {"step": "WOF2* → WOF* + F*", "note": "Its lowest proposed path had no saddle. Any further barrier is the height of a pose on that path over the lowest one.", "rev-vdW-DF2": [-1.59, 0.0, 13.0, 13.1, 13.1], "r²SCAN+rVV10": [-1.69, 0.0, 13.0, 13.1, 13.1], "optB88-vdW": [-1.56, 0.0, 13.0, 13.1, 13.1], "RPBE": [-1.82, 0.0, 13.0, 13.1, 13.1], "log10_prefactor": 13.1}, {"step": "WOF* → WO* + F*", "rev-vdW-DF2": [-0.36, 0.89, 3.3, 4.9, 6.1], "r²SCAN+rVV10": [-0.3, 0.94, 2.8, 4.5, 5.7], "optB88-vdW": [-0.35, 0.9, 3.2, 4.8, 6.0], "RPBE": [-0.55, 0.95, 2.7, 4.4, 5.7], "bonds_at_the_saddle": "W–F 2.12 Å", "log10_prefactor": 12.8}, {"step": "WO* → W(s) + O*, as at a kink, with no saddle by assumption", "reaction_energy_eV": {"rev-vdW-DF2": -0.54, "r²SCAN+rVV10": -0.7, "optB88-vdW": -0.56, "RPBE": -0.1}}, {"step": "Si* + F* → SiF*", "times": "2", "rev-vdW-DF2": [0.64, 1.33, -1.2, 1.3, 3.0], "r²SCAN+rVV10": [0.6, 1.56, -3.6, -0.7, 1.3], "optB88-vdW": [0.65, 1.32, -1.2, 1.3, 3.0], "RPBE": [0.67, 1.4, -2.0, 0.6, 2.4], "bonds_at_the_saddle": "F–Si 1.79 Å", "log10_prefactor": 12.9}, {"step": "SiF* + F* → SiF2*", "times": "2", "rev-vdW-DF2": [0.1, 0.81, 3.7, 5.2, 6.3], "r²SCAN+rVV10": [0.14, 0.86, 3.1, 4.7, 5.8], "optB88-vdW": [0.0, 0.8, 3.8, 5.3, 6.3], "RPBE": [0.16, 0.96, 2.0, 3.8, 5.1], "bonds_at_the_saddle": "Si–F 1.72 Å", "log10_prefactor": 12.3}, {"step": "SiF2* → SiF2(g)", "times": "2", "rev-vdW-DF2": [1.85, 1.85, -1.7, 1.5, 3.8], "r²SCAN+rVV10": [2.33, 2.33, -6.8, -2.7, 0.2], "optB88-vdW": [1.83, 1.83, -1.4, 1.8, 4.0], "RPBE": [1.39, 1.39, 3.2, 5.6, 7.2], "log10_prefactor": 17.8}, {"step": "1/2 W(s) + Si* → 1/2 WSi2(s)", "times": "2", "reaction_energy_eV": {"rev-vdW-DF2": -0.52, "r²SCAN+rVV10": -0.62, "optB88-vdW": -0.48, "RPBE": -0.51}}]}, {"dose": "SiH3CH3", "sum": "5 SiH3CH3(g) + O* → SiO(g) + 15/2 H2(g) + 5 CH3(g) + 4 Si*", "steps": [{"step": "SiH3CH3(g) → SiH3CH3*", "times": "5", "rev-vdW-DF2": [-0.31, 0.0, 5.1, 5.0, 5.0], "r²SCAN+rVV10": [-0.32, 0.0, 5.1, 5.0, 5.0], "optB88-vdW": [-0.38, 0.0, 5.1, 5.0, 5.0], "RPBE": [0.15, 0.15, 1.4, 1.9, 2.3]}, {"step": "SiH3CH3* → SiH2CH3* + H*", "times": "5", "rev-vdW-DF2": [-1.17, 0.33, 8.8, 9.3, 9.6], "r²SCAN+rVV10": [-1.35, 0.34, 8.8, 9.2, 9.5], "optB88-vdW": [-1.15, 0.42, 7.9, 8.5, 8.9], "RPBE": [-1.19, 0.47, 7.3, 8.0, 8.5], "bonds_at_the_saddle": "Si–H 1.67 Å", "log10_prefactor": 12.2}, {"step": "SiH2CH3* → SiHCH3* + H*", "times": "5", "rev-vdW-DF2": [-0.41, 0.22, 9.5, 9.8, 10.1], "r²SCAN+rVV10": [-0.54, 0.14, 10.4, 10.6, 10.8], "optB88-vdW": [-0.32, 0.35, 8.1, 8.7, 9.1], "RPBE": [-0.21, 0.46, 7.0, 7.8, 8.3], "bonds_at_the_saddle": "Si–H 2.00 Å", "log10_prefactor": 11.8}, {"step": "SiHCH3* → SiCH3* + H*", "times": "5", "rev-vdW-DF2": [-0.24, 0.51, 7.9, 8.8, 9.4], "r²SCAN+rVV10": [-0.3, 0.58, 7.2, 8.2, 8.9], "optB88-vdW": [-0.22, 0.56, 7.4, 8.4, 9.1], "RPBE": [-0.31, 0.53, 7.7, 8.6, 9.3], "bonds_at_the_saddle": "Si–H 2.03 Å", "log10_prefactor": 13.3}, {"step": "SiCH3* → CH3* + Si*", "times": "5", "rev-vdW-DF2": [-0.43, 1.08, 1.8, 3.8, 5.1], "r²SCAN+rVV10": [-0.38, 1.18, 0.7, 2.9, 4.4], "optB88-vdW": [-0.36, 1.18, 0.8, 2.9, 4.4], "RPBE": [-0.43, 1.13, 1.3, 3.4, 4.8], "bonds_at_the_saddle": "C–Si 2.09 Å", "log10_prefactor": 13.3}, {"step": "CH3* → CH3(g)", "times": "5", "rev-vdW-DF2": [2.9, 2.9, -13.3, -8.2, -4.7], "r²SCAN+rVV10": [2.87, 2.87, -13.0, -7.9, -4.4], "optB88-vdW": [2.87, 2.87, -13.1, -8.0, -4.5], "RPBE": [2.54, 2.54, -9.5, -5.1, -2.0], "log10_prefactor": 17.3}, {"step": "Si* + O* → SiO*", "rev-vdW-DF2": [-0.03, 0.36, 9.0, 9.6, 10.1], "r²SCAN+rVV10": [0.07, 0.41, 8.4, 9.2, 9.7], "optB88-vdW": [-0.04, 0.38, 8.8, 9.5, 10.0], "RPBE": [-0.12, 0.35, 9.1, 9.7, 10.2], "bonds_at_the_saddle": "O–Si 2.49 Å", "log10_prefactor": 12.8}, {"step": "SiO* → SiO(g)", "rev-vdW-DF2": [2.45, 2.45, -9.0, -4.6, -1.5], "r²SCAN+rVV10": [2.81, 2.81, -12.9, -7.8, -4.3], "optB88-vdW": [2.32, 2.32, -7.6, -3.5, -0.6], "RPBE": [1.97, 1.97, -3.9, -0.4, 2.0], "log10_prefactor": 16.9}, {"step": "2 H* → H2*", "times": "15/2", "rev-vdW-DF2": [1.08, 1.73, -4.5, -1.4, 0.8], "r²SCAN+rVV10": [1.31, 1.92, -6.5, -3.0, -0.6], "optB88-vdW": [1.08, 1.8, -5.2, -2.0, 0.3], "RPBE": [1.06, 1.8, -5.1, -1.9, 0.3], "bonds_at_the_saddle": "H–H 0.95 Å", "log10_prefactor": 13.8}, {"step": "H2* → H2(g)", "times": "15/2", "rev-vdW-DF2": [0.06, 0.06, 11.3, 11.2, 11.2], "r²SCAN+rVV10": [0.06, 0.06, 11.4, 11.3, 11.2], "optB88-vdW": [0.08, 0.08, 11.1, 11.1, 11.1], "RPBE": [-0.02, 0.0, 12.2, 12.0, 11.8], "log10_prefactor": 11.8}]}]}, "competing_reactions": {"fastest_steps_of_each_reactant_and_ligand": {"WOF4*": [{"step": "WOF4* → WOF3* + F*", "values": "as above"}, {"step": "WOF4* → WOF4(g)", "rev-vdW-DF2": [0.56, 0.56, 10.9, 11.7, 12.3], "r²SCAN+rVV10": [0.63, 0.63, 10.1, 11.1, 11.7], "optB88-vdW": [0.69, 0.69, 9.4, 10.5, 11.3], "RPBE": [0.02, 0.02, 13.0, 13.1, 13.1], "log10_prefactor": 16.6}, {"step": "WOF4* + Si* → WOF3* + SiF*", "rev-vdW-DF2": [-1.77, 0.39, 8.5, 9.2, 9.7], "r²SCAN+rVV10": [-2.19, 0.46, 7.7, 8.5, 9.1], "optB88-vdW": [-1.68, 0.36, 8.8, 9.5, 9.9], "RPBE": [-1.2, 0.57, 6.6, 7.6, 8.4], "bonds_at_the_saddle": "W–F 2.06 Å, F–Si 2.01 Å", "log10_prefactor": 12.6}], "SiH3CH3*": [{"step": "SiH3CH3* → SiH3CH3(g)", "rev-vdW-DF2": [0.31, 0.31, 11.8, 12.2, 12.4], "r²SCAN+rVV10": [0.32, 0.32, 11.7, 12.1, 12.4], "optB88-vdW": [0.38, 0.38, 11.1, 11.6, 11.9], "RPBE": [-0.15, 0.0, 13.0, 13.1, 13.1], "log10_prefactor": 14.9}, {"step": "SiH3CH3* → SiH2CH3* + H*", "values": "as above"}, {"step": "SiH3CH3* → SiH3* + CH3*", "rev-vdW-DF2": [-1.2, 1.21, -1.5, 0.7, 2.2], "r²SCAN+rVV10": [-1.36, 1.19, -1.2, 0.9, 2.4], "optB88-vdW": [-1.17, 1.32, -2.7, -0.3, 1.4], "RPBE": [-1.19, 1.45, -4.0, -1.4, 0.4], "bonds_at_the_saddle": "C–Si 2.21 Å", "log10_prefactor": 11.3}]}, "the_precursor_alone": {"about": "One dose and purge of the precursor on the clean face at 400 °C, in rev-vdW-DF2's simulation.", "gases_given_off_less_taken_up_per_nm2": {"SiF2(g)": 8.9, "WOF4(g)": -7.3, "SiF4(g)": 1.1, "WO2F2(g)": 0.018}, "left_on_each_nm2": {"O*": 7.3, "F*": 7.0}, "one_of_its_routes": "WOF4(g) → W(s) + 4 F* + O*", "steps": [{"step": "WOF4(g) → WOF4*", "values": "as above"}, {"step": "WOF4* → WOF3* + F*", "values": "as above"}, {"step": "WOF3* → WOF2* + F*", "values": "as above"}, {"step": "WOF2* → WOF* + F*", "values": "as above"}, {"step": "WOF* → WO* + F*", "values": "as above"}, {"step": "WO* → W(s) + O*, as at a kink, with no saddle by assumption", "values": "as above"}]}, "by_thermodynamics": {"about": "Each reactant's most favourable overall reaction by itself or with the film, whatever its rate, among the calculated solids and this network's gases, by rev-vdW-DF2's free energy at 300 °C.", "WOF4": {"reaction": "3/4 WSi2(s) + WOF4(g) → 1/2 SiO2(s) + 7/4 W(s) + SiF4(g)", "electronic energy, and free energy at 200, 300 and 400 °C with each gas at 1 bar, in eV": {"rev-vdW-DF2": [-4.08, -3.86, -3.82, -3.79], "r²SCAN+rVV10": [-4.62, -4.4, -4.36, -4.33], "optB88-vdW": [-4.31, -4.08, -4.05, -4.01], "RPBE": [-3.41, -3.19, -3.15, -3.12]}, "agreement": "The functionals agree on the sign at 300 °C, where they differ by up to 1.21 eV, or 31% of its mean size."}, "SiH3CH3": {"reaction": "SiH3CH3(g) → SiC(s) + 3 H2(g)", "electronic energy, and free energy at 200, 300 and 400 °C with each gas at 1 bar, in eV": {"rev-vdW-DF2": [-0.01, -1.2, -1.38, -1.57], "r²SCAN+rVV10": [0.08, -1.11, -1.29, -1.48], "optB88-vdW": [0.03, -1.17, -1.35, -1.53], "RPBE": [0.6, -0.59, -0.77, -0.96]}, "agreement": "The functionals agree on the sign at 300 °C, where they differ by up to 0.61 eV, or 51% of its mean size."}}, "decomposition_in_the_gas": {"method": "Single points in Gaussian bases in our DFT code, on PBE0-D3(BJ) structures, for the single steps that a search with the learned potential OrbMol-v2 found likeliest. Saddles have transition-state theory's rates, and bonds that break without one a ceiling, from rejoining at every collision. The rates are for 10 Pa of the vapour in 100 Pa of N2, and are forward ones alone, so less is lost where the products rejoin. Surfaces, chains and routes of several steps aren't counted, and can be far faster. Against 5 measured rates of silanes' and aluminium alkyls' eliminations at high pressure, the rates were off by a mean factor of 18.1 in ωB97M-V, 19.8 in PBE0-D3(BJ) and 86.0 in r²SCAN-D4. As free-energy barriers, in ωB97M-V, 8 differences between them of over 0.2 eV (0.68 on average) were 29% off, and 100% had the right sign. So ωB97M-V missed our pass mark (tenfold, with differences under 50% off and 85% right in sign). No transition metal's rate was checked, nor the slowing at low pressure. These rates aren't in the simulation.", "WOF4": {"fastest_at_400_°C": "WOF4 → WOF3 + F", "log10 of a ceiling on the calculated channels' forward rate per second at 200, 300 and 400 °C": {"ωB97M-V": [-39.7, -29.6, -22.5], "PBE0-D3(BJ)": [-39.5, -29.4, -22.4], "r²SCAN-D4": [-42.5, -31.9, -24.5], "ωB97M(2)": [-40.7, -30.4, -23.2], "CCSD(T)": [-40.8, -30.5, -23.3]}}, "SiH3CH3": {"fastest_at_400_°C": "SiH3CH3 → SiHCH3 + H2", "doubts": ["This molecule is one of the check's. At 915 °C and high pressure, ωB97M-V's rate for single molecules is 1.8 times too slow."], "log10 of the calculated channels' forward rate per second at 200, 300 and 400 °C": {"ωB97M-V": [-14.1, -9.2, -5.7], "PBE0-D3(BJ)": [-12.9, -8.2, -4.9], "r²SCAN-D4": [-12.6, -7.9, -4.7], "ωB97M(2)": [-15.1, -10.0, -6.4], "CCSD(T)": [-14.6, -9.5, -6.0]}}}}, "simulated_growth": {"about": "Simulated every 25 °C. Growth is the metal's atoms a nm² in the last cycle, and counts from 0.15. It's unlimited, as in chemical vapour deposition, if it's over 30 or if a dose of the precursor by itself still deposits over a quarter as much after 200 to 1,900 s of it, on the shared steps, which lack any traps or routes that this cycle's add. That deposit may then still be changing, by tenfold or more. What one reactant deposits otherwise is named at about that share, and etching is a net loss of the metal. Such rates assume an endless supply of gas. Self-limited growth needn't be saturated, since the cycle may clear the residues that stop a reactant by itself. A window is where growth is self-limited, the metal's share of the deposit is within 9 at.% of the film's, the precursor doesn't go on depositing with its residues, and no foreign solid is named. One is named only if it's favoured at the end of every dose (in unlimited growth, of the precursor's), among the elements and the incomplete set of compounds, nearly all binary, that were calculated. The face also has to hold over one atom a nm² of each of its foreign elements, even if only in whole ligands, so a solid may be favoured within a window too. Of several, the one that gains most for each of its atoms is named, though another may be more stable. Where the cycles swing, and no solid passes that test in all of them, one that passes it in over half of them is named. All four functionals put every checked deposition from a halide, a carbonyl or RuO4 too far uphill, by about half of its enthalpy's mean size, so a lack of growth, or etching, may be false even where they agree.", "doubt": "SiO leaves as fast as its vapour pressure in the model allows at 550 to 600 °C in rev-vdW-DF2; 550 to 650 °C in optB88-vdW. That rate is an upper bound, and the pressure can be several powers of ten off, so any etching, onset or end of growth there is unsure. Near or below the simulated amounts of F*, O* and Si*, DFT's layers rebuild the face or react, so their saturation is unsure, and a real face may go on reacting.", "rev-vdW-DF2": {"outcomes": {"50 to 175 °C": "no growth of WSi2, with solid SiO2 favoured", "200 to 275 °C": "no growth of WSi2, with solid C favoured", "300 to 550 °C": "no growth of WSi2, with solid SiO2 favoured", "575 °C": "self-limited growth, with solid SiO2 favoured", "600 to 650 °C": "self-limited growth; a dose converts or removes nearly all of the main solid within reach, so the amounts may depend on that assumed depth"}, "°C": [100, 150, 200, 250, 300, 350, 400], "W in a cycle": [0.0096, 0.02, 0.0052, 0, 0, 0, 0], "Si in a cycle": [-0.013, -0.024, 0, 0.019, 0.0083, 0, 0], "W from the precursor alone": [0, 0, 0.027, 0.0083, 0, 0, 0], "still_changing_in_the_last_cycle": "125, 175 to 200, 300 and 525 °C", "earlier_cycles_that_did_grow_where_the_last_doesn't,_if_ten_or_more": {"150 °C": 10, "175 °C": 10, "200 °C": 19, "225 °C": 17, "325 °C": 17}, "where_the_layer_swings_from_cycle_to_cycle_so_that_the_last_ones'_mean_is_given": "575 °C", "at_400_°C_where_the_cycles_give_no_growth": {"left_on_each_nm2": {"O*": 16, "Si*": 9.0, "SiO*": 2.5}}}, "r²SCAN+rVV10": {"outcomes": {"50 to 275 °C": "no growth of WSi2, with solid SiO2 favoured", "300 to 375 °C": "no growth of WSi2, with solid C favoured", "400 to 650 °C": "no growth of WSi2, with solid SiO2 favoured"}, "°C": [100, 150, 200, 250, 300, 350, 400], "W in a cycle": [0, 0, 0.039, 0, 0, 0.036, 0], "Si in a cycle": [0, 0, -0.037, 0, 0.0093, 0.073, 0], "W from the precursor alone": [0, 0, 0.01, 0.027, 0, 0, 0], "still_changing_in_the_last_cycle": "200, 250 and 350 to 375 °C", "earlier_cycles_that_did_grow_where_the_last_doesn't,_if_ten_or_more": {"175 °C": 11, "225 °C": 37, "250 °C": 25, "275 °C": 15, "300 °C": 10}, "at_400_°C_where_the_cycles_give_no_growth": {"left_on_each_nm2": {"O*": 16, "Si*": 4.4, "SiO*": 4.2, "H*": 0.11}}}, "optB88-vdW": {"outcomes": {"50 to 175 °C": "no growth of WSi2, with solid SiO2 favoured", "200 to 300 °C": "no growth of WSi2, with solid C favoured", "325 to 550 °C": "no growth of WSi2, with solid SiO2 favoured", "575 to 625 °C": "self-limited growth, with solid SiO2 favoured", "650 °C": "self-limited growth; a dose converts or removes nearly all of the main solid within reach, so the amounts may depend on that assumed depth"}, "°C": [100, 150, 200, 250, 300, 350, 400], "W in a cycle": [0, 0.018, 0.019, 0, 0, 0, 0], "Si in a cycle": [0, -0.026, 0, 0, 0.068, 0, 0], "W from the precursor alone": [0, 0, 0, 0.0093, 0, 0, 0], "still_changing_in_the_last_cycle": "200 and 300 to 325 °C", "earlier_cycles_that_did_grow_where_the_last_doesn't,_if_ten_or_more": {"175 °C": 12, "200 °C": 13, "225 °C": 13, "350 °C": 13}, "where_the_layer_swings_from_cycle_to_cycle_so_that_the_last_ones'_mean_is_given": "550 to 600 °C", "at_400_°C_where_the_cycles_give_no_growth": {"left_on_each_nm2": {"O*": 16, "Si*": 8.6, "SiO*": 2.5}}}, "RPBE": {"outcomes": {"50 to 225 °C": "no growth of WSi2", "250 °C": "no growth of WSi2, with solid SiC favoured", "275 to 300 °C": "no growth of WSi2, with solid C favoured", "325 to 650 °C": "no growth of WSi2"}, "°C": [100, 150, 200, 250, 300, 350, 400], "W in a cycle": [0, 0, 0, 0, 0, 0, 0.0056], "Si in a cycle": [0, 0, 0, 0, 0, 0, 0.011], "W from the precursor alone": [0, 0, 0, 0, 0, 0, 0], "at_400_°C_where_the_cycles_give_no_growth": {"left_on_each_nm2": {"Si*": 5.9, "H*": 0.18, "F*": 0.17, "CH*": 0.07}, "most_limiting_step": "WOF4* → WOF3* + F*, in the dose and purge of WOF4. Its barrier on the bare face is 0.45 eV. Made ten times faster both ways, it raises the growth a few cycles later from 0.0056 to 0.042, the most of 23 tried that pile up no residue. Over the last 20 of 200 more cycles the mean growth is 0.04 with that haste, and 0.0057 without."}}, "rev-vdW-DF2, if every adsorbate crowds every other": {"50 to 375 °C": "no growth of WSi2, with solid SiO2 favoured", "400 to 550 °C": "no growth of WSi2", "575 °C": "self-limited growth, with solid SiO2 favoured; a dose converts or removes nearly all of the main solid within reach, so the amounts may depend on that assumed depth", "600 °C": "self-limited growth; a dose converts or removes nearly all of the main solid within reach, so the amounts may depend on that assumed depth", "625 °C": "no growth of WSi2", "650 °C": "self-limited growth; a dose converts or removes nearly all of the main solid within reach, so the amounts may depend on that assumed depth"}, "rev-vdW-DF2, if a metal atom can join or leave the film with one halogen, as at a kink": {"50 to 175 °C": "no growth of WSi2, with solid SiO2 favoured", "200 to 275 °C": "no growth of WSi2, with solid C favoured", "300 to 550 °C": "no growth of WSi2, with solid SiO2 favoured", "575 °C": "self-limited growth, with solid SiO2 favoured", "600 to 650 °C": "self-limited growth; a dose converts or removes nearly all of the main solid within reach, so the amounts may depend on that assumed depth"}}, "one_simulated_cycle": {"about": "The mean of the last 44 of the 100 cycles, which swing, of rev-vdW-DF2's simulation at 575 °C, on each nm². Only the largest amounts are given.", "doses": [{"dose": "WOF4", "gases_given_off_less_taken_up": {"SiF2(g)": 1.1, "WOF4(g)": -0.81, "WOF3(g)": 0.33, "SiO(g)": 0.15}, "left_after_its_purge": {"O*": 14, "Si*": 8.4, "SiO*": 2.1}, "change_in_solids": {"WSi2(s)": 0.48}}, {"dose": "SiH3CH3", "gases_given_off_less_taken_up": {"H2(g)": 3.9, "SiH3CH3(g)": -2.6, "CH3(g)": 2.5, "SiO(g)": 0.32, "C2H2(g)": 0.015, "CO(g)": 0.0065}, "left_after_its_purge": {"O*": 15, "Si*": 11, "SiO*": 1.3}, "change_in_solids": {}}]}, "simulated_window_up_to_400_°C": {"rev-vdW-DF2": "none", "r²SCAN+rVV10": "none", "optB88-vdW": "none", "RPBE": "none", "agreement": "No functional has one.", "rev-vdW-DF2, if every adsorbate crowds every other": "none", "rev-vdW-DF2, if a metal atom can join or leave the film with one halogen, as at a kink": "none"}}